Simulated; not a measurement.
{"formula": "BaSrSb2As2", "space_group": "Pm", "property": "optical response and colour of a metal", "method": {"name": "r²SCAN+rVV10", "program": "dft", "known_error": "In our tests on 21 metals, its reflectance near 633 nm missed the measured one by 4 percentage points in the median, but by 19 to 28 in copper, TiN and AuAl₂, and in an earlier test by 38 in VN."}, "notes": ["The spectrum is that of independent particles, without local fields or spin–orbit coupling. The free electrons' damping isn't calculated, but taken as 0.1 eV. The transitions between bands are smeared by 0.1 eV, and their lifetimes, which would smooth peaks and dips, are left out.", "A reflectance is a flat surface's at normal incidence, and the colour is that of its mirror reflection in daylight. They and ε are means over polarisations. The film is free-standing and has that mean ε, and the sunlight is AM1.5G. The sphere is far smaller than the wavelength, and a value for a range is a mean over photon energy.", "The lowest plasmon is taken as the first energy at which ε₁ rises through zero with an ε₂ under 2, or under 5 if that zero is sharp. The strongest peak of energy loss can lie far higher. Over 8 eV ε₁ often grazes zero, so the plasmon can be many eV wide, and another zero could have counted. Its energy hasn't been tested against measurement."], "values": {"unscreened_plasma_energy_of_free_electrons_eV": 2.77, "least_unscreened_plasma_energy_over_polarisations_eV": 1.07, "polarisation_of_plasmon_and_onset": "in the direction in which the crystal conducts best", "lowest_plasmon_eV": 12.39, "interband_onset_eV": null, "reflectance_percent": {"450 nm": 41, "550 nm": 49, "633 nm": 51, "650 nm": 52}, "permittivity_at_633_nm": {"ε1": -3.3, "ε2": 16}, "interband_ε2": {"0.5 eV": 33, "0.75 eV": 18, "1 eV": 14, "1.25 eV": 16, "1.5 eV": 16, "2 eV": 15, "3 eV": 8.6, "5 eV": 8.2}, "plasmonic_quality_−ε1/ε2_at_633_nm": 0.21, "colour_CIELAB": {"L*": 75, "a*": -1, "b*": 8, "C*": 8}, "sunlight_absorbed_by_an_opaque_piece_percent": 54, "daylight_through_a_10_nm_film_percent": 39, "width_of_hyperbolic_range_eV": 0.0, "absorption_of_a_small_sphere_in_water_um2_per_um3": {"400 to 700 nm": 16, "700 to 1350 nm": 3.9}, "mean_interband_ε2_from_800_to_2500_nm": 18}, "structure": {"cell": {"a": 4.551, "b": 4.283, "c": 9.562, "beta": 102.08}, "sites": [["Ba", "1a", 0, 0, 0], ["Sr", "1b", 0.1767, 0.5, 0.4017], ["Sb", "1a", 0.3777, 0, 0.7022], ["Sb", "1b", 0.7928, 0.5, 0.6797], ["As", "1a", 0.624, 0, 0.2853], ["As", "1b", 0.5654, 0.5, 0.1415]], "relaxed_in": "r²SCAN+rVV10", "starting_structure": "a calculated one from the Open Quantum Materials Database"}, "ground_state": {"method": "r²SCAN+rVV10", "program": "dft", "energy_above_hull_meV_per_atom": 7, "magnetic_order": "none"}, "notes_on_the_results": {"notes": ["The free electrons' plasma energy is 2.77 eV (4.0 along b, 2.5 along a and 1.1 perpendicular to the ab plane). The plasmon is given for light polarised in the direction in which the crystal conducts best. That polarisation's ε₁ first rises through zero at 1.45 eV, but with an ε₂ of 25 that is too damped to count as a plasmon. The lowest zero that is sharp, or has little loss, is the plasmon at 12.39 eV.", "Up to 8 eV, the mean ε₂ of the transitions between bands has a local peak of 22 at 1.8 eV. For light polarised in the direction in which the crystal conducts best, the ε₂ of the transitions between bands is already over 1 at 0.3 eV, the lowest energy that is looked at, so no onset is given. A clear window, in which it stays under 1 just above the plasmon, is looked for only where the plasmon lies under 5 eV.", "At 633 nm, by axis, ε is −12 + 20i along b, −6.3 + 26i along a and 8.1 + 2.7i perpendicular to the ab plane. Depending on the polarisation, the reflectance runs from 25 to 67%, a contrast of 42 points.", "The absorption of a small sphere of it in water has no strong, clear peak between 0.5 and 5 eV, but rises to 52 μm² per μm³ by 5 eV. The sphere's plasmon needs ε₁ near −3.5 and a small ε₂.", "From 1.57 eV to 5.96 eV, ε₁ is negative for one polarisation and positive for another, and that is the widest of several such stretches. But to count as hyperbolic it has to be larger in size than ε₂ in both, and no such range is 0.05 eV wide. Within that stretch it comes nearest at 2.28 eV, where ε is −7.9 + 13i along b and 9.0 + 2.5i perpendicular to the ab plane."]}, "run_times": {"this_property": ["r²SCAN+rVV10 single point with independent-particle optics (6 atoms, 320 k-points, 160-point k-mesh for the optics, 101 bands, k·p interpolation between the k-points): 1.9 min on 4 vCPUs (AMD EPYC)."]}}